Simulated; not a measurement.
{"series": "dissociative adsorption, as the crystal changes (reaction: Si₂H₆(g) → Si₂H₅* + H*; face: (001)-2×1; cover of the other sites: none; site: neighbouring atoms of two dimers in one row)", "what_changes": "the crystal", "about": "These values are gathered from the members' own records, and the series may have further members that aren't given here. A pair of members is compared in the methods that have both. The methods disagree on it if two put it in opposite orders, each by more than any stated margin, and it's otherwise too close to tell if one is within that margin. Signs are counted likewise. A percentage is null where the mean size is within the margin. Agreement between methods doesn't show that they're right.", "quantities": [{"quantity": "the barrier from the lowest earlier minimum on the surface to the saddle, in eV", "methods_and_checks": ["Plane-wave PAW DFT on slabs in the DFT code, with no zero-point terms. A learned potential proposed the structures, r²SCAN+rVV10 converged them, and any other method is a single point on those. This sort of step missed our check against measurements. Against 3 measured activation energies of hydrides' and HCl's sticking on Si(001) and Ge(001), with zero-point terms added and the lowest of our mechanisms for each, r²SCAN+rVV10 was off by 0.33 eV on average (98% of their mean size), and too low in each. On the same structures the error was 0.26 eV (77%) in HSE06-D3(BJ), 0.21 eV (62%) in rev-vdW-DF2, 0.19 eV (57%) in RPBE. An apparent activation energy of sticking is only a rough measure of the saddle's energy from the gas. RPBE has no dispersion term, so can put a state that dispersion binds, as it does a large adsorbed molecule, far too high. The methods' agreement is therefore also counted without it."], "members": [{"member": "Ge, at neighbouring atoms of two dimers in one row (bare Ge and bare Ge)", "r²SCAN+rVV10": 0.45, "HSE06-D3(BJ)": 0.62, "rev-vdW-DF2": 0.56, "RPBE": 0.5}, {"member": "Si, at neighbouring atoms of two dimers in one row (bare Si and bare Si)", "note": "Its own record lists a doubt.", "r²SCAN+rVV10": 0.12, "HSE06-D3(BJ)": 0.21, "rev-vdW-DF2": 0.19, "RPBE": 0.11}], "agreement": {"margin": 0.03, "all methods but RPBE": {"on_each_member's_sign": {"agree": 2, "disagree": 0}, "on_each_pair's_order": {"agree": 1, "disagree": 0}}, "all methods": {"on_each_member's_sign": {"agree": 2, "disagree": 0}, "on_each_pair's_order": {"agree": 1, "disagree": 0}}, "HSE06-D3(BJ) against r²SCAN+rVV10": {"on_each_member's_sign": {"agree": 2, "disagree": 0}, "on_each_pair's_order": {"agree": 1, "disagree": 0}, "mean_difference": 0.13, "mean_absolute_difference_as_percent_of_the_mean_size": 45.6, "mean_absolute_difference_in_changes_between_members_as_percent_of_their_mean_size": 24.2}, "rev-vdW-DF2 against r²SCAN+rVV10": {"on_each_member's_sign": {"agree": 2, "disagree": 0}, "on_each_pair's_order": {"agree": 1, "disagree": 0}, "mean_difference": 0.09, "mean_absolute_difference_as_percent_of_the_mean_size": 31.6, "mean_absolute_difference_in_changes_between_members_as_percent_of_their_mean_size": 12.1}, "RPBE against r²SCAN+rVV10": {"on_each_member's_sign": {"agree": 2, "disagree": 0}, "on_each_pair's_order": {"agree": 1, "disagree": 0}, "mean_difference": 0.02, "mean_absolute_difference_as_percent_of_the_mean_size": 10.5, "mean_absolute_difference_in_changes_between_members_as_percent_of_their_mean_size": 18.2}}}, {"quantity": "the largest rise on the whole way from the reactants to the products, any desorption included, in eV", "methods_and_checks": ["Plane-wave PAW DFT on slabs in the DFT code, with no zero-point terms. A learned potential proposed the structures, r²SCAN+rVV10 converged them, and any other method is a single point on those. This sort of step missed our check against measurements. Against 3 measured activation energies of hydrides' and HCl's sticking on Si(001) and Ge(001), with zero-point terms added and the lowest of our mechanisms for each, r²SCAN+rVV10 was off by 0.33 eV on average (98% of their mean size), and too low in each. On the same structures the error was 0.26 eV (77%) in HSE06-D3(BJ), 0.21 eV (62%) in rev-vdW-DF2, 0.19 eV (57%) in RPBE. An apparent activation energy of sticking is only a rough measure of the saddle's energy from the gas. RPBE has no dispersion term, so can put a state that dispersion binds, as it does a large adsorbed molecule, far too high. The methods' agreement is therefore also counted without it."], "members": [{"member": "Ge, at neighbouring atoms of two dimers in one row (bare Ge and bare Ge)", "r²SCAN+rVV10": 0.45, "HSE06-D3(BJ)": 0.62, "rev-vdW-DF2": 0.56, "RPBE": 0.75}, {"member": "Si, at neighbouring atoms of two dimers in one row (bare Si and bare Si)", "note": "Its own record lists a doubt.", "r²SCAN+rVV10": 0.12, "HSE06-D3(BJ)": 0.21, "rev-vdW-DF2": 0.19, "RPBE": 0.25}], "agreement": {"margin": 0.03, "all methods but RPBE": {"on_each_member's_sign": {"agree": 2, "disagree": 0}, "on_each_pair's_order": {"agree": 1, "disagree": 0}}, "all methods": {"on_each_member's_sign": {"agree": 2, "disagree": 0}, "on_each_pair's_order": {"agree": 1, "disagree": 0}}, "HSE06-D3(BJ) against r²SCAN+rVV10": {"on_each_member's_sign": {"agree": 2, "disagree": 0}, "on_each_pair's_order": {"agree": 1, "disagree": 0}, "mean_difference": 0.13, "mean_absolute_difference_as_percent_of_the_mean_size": 45.6, "mean_absolute_difference_in_changes_between_members_as_percent_of_their_mean_size": 24.2}, "rev-vdW-DF2 against r²SCAN+rVV10": {"on_each_member's_sign": {"agree": 2, "disagree": 0}, "on_each_pair's_order": {"agree": 1, "disagree": 0}, "mean_difference": 0.09, "mean_absolute_difference_as_percent_of_the_mean_size": 31.6, "mean_absolute_difference_in_changes_between_members_as_percent_of_their_mean_size": 12.1}, "RPBE against r²SCAN+rVV10": {"on_each_member's_sign": {"agree": 2, "disagree": 0}, "on_each_pair's_order": {"agree": 1, "disagree": 0}, "mean_difference": 0.215, "mean_absolute_difference_as_percent_of_the_mean_size": 75.4, "mean_absolute_difference_in_changes_between_members_as_percent_of_their_mean_size": 51.5}}}, {"quantity": "the saddle's energy from the gas, in eV", "methods_and_checks": ["Plane-wave PAW DFT on slabs in the DFT code, with no zero-point terms. A learned potential proposed the structures, r²SCAN+rVV10 converged them, and any other method is a single point on those. This sort of step missed our check against measurements. Against 3 measured activation energies of hydrides' and HCl's sticking on Si(001) and Ge(001), with zero-point terms added and the lowest of our mechanisms for each, r²SCAN+rVV10 was off by 0.33 eV on average (98% of their mean size), and too low in each. On the same structures the error was 0.26 eV (77%) in HSE06-D3(BJ), 0.21 eV (62%) in rev-vdW-DF2, 0.19 eV (57%) in RPBE. An apparent activation energy of sticking is only a rough measure of the saddle's energy from the gas. RPBE has no dispersion term, so can put a state that dispersion binds, as it does a large adsorbed molecule, far too high. The methods' agreement is therefore also counted without it."], "members": [{"member": "Ge, at neighbouring atoms of two dimers in one row (bare Ge and bare Ge)", "r²SCAN+rVV10": -0.1, "HSE06-D3(BJ)": -0.11, "rev-vdW-DF2": 0.09, "RPBE": 0.75}, {"member": "Si, at neighbouring atoms of two dimers in one row (bare Si and bare Si)", "note": "Its own record lists a doubt.", "r²SCAN+rVV10": -0.51, "HSE06-D3(BJ)": -0.62, "rev-vdW-DF2": -0.42, "RPBE": 0.25}], "agreement": {"margin": 0.03, "all methods but RPBE": {"on_each_member's_sign": {"agree": 1, "disagree": 1}, "on_each_pair's_order": {"agree": 1, "disagree": 0}}, "all methods": {"on_each_member's_sign": {"agree": 0, "disagree": 2}, "on_each_pair's_order": {"agree": 1, "disagree": 0}}, "HSE06-D3(BJ) against r²SCAN+rVV10": {"on_each_member's_sign": {"agree": 2, "disagree": 0}, "on_each_pair's_order": {"agree": 1, "disagree": 0}, "mean_difference": -0.06, "mean_absolute_difference_as_percent_of_the_mean_size": 19.7, "mean_absolute_difference_in_changes_between_members_as_percent_of_their_mean_size": 24.4}, "rev-vdW-DF2 against r²SCAN+rVV10": {"on_each_member's_sign": {"agree": 1, "disagree": 1}, "on_each_pair's_order": {"agree": 1, "disagree": 0}, "mean_difference": 0.14, "mean_absolute_difference_as_percent_of_the_mean_size": 45.9, "mean_absolute_difference_in_changes_between_members_as_percent_of_their_mean_size": 24.4}, "RPBE against r²SCAN+rVV10": {"on_each_member's_sign": {"agree": 0, "disagree": 2}, "on_each_pair's_order": {"agree": 1, "disagree": 0}, "mean_difference": 0.805, "mean_absolute_difference_as_percent_of_the_mean_size": 263.9, "mean_absolute_difference_in_changes_between_members_as_percent_of_their_mean_size": 22.0}}}, {"quantity": "the adsorption energy, in eV", "methods_and_checks": ["Plane-wave PAW DFT on slabs in the DFT code, with no zero-point terms. A learned potential proposed the structures, r²SCAN+rVV10 converged them, and any other method is a single point on those. This sort of step missed our check against measurements. Against 3 measured activation energies of hydrides' and HCl's sticking on Si(001) and Ge(001), with zero-point terms added and the lowest of our mechanisms for each, r²SCAN+rVV10 was off by 0.33 eV on average (98% of their mean size), and too low in each. On the same structures the error was 0.26 eV (77%) in HSE06-D3(BJ), 0.21 eV (62%) in rev-vdW-DF2, 0.19 eV (57%) in RPBE. An apparent activation energy of sticking is only a rough measure of the saddle's energy from the gas. RPBE has no dispersion term, so can put a state that dispersion binds, as it does a large adsorbed molecule, far too high. The methods' agreement is therefore also counted without it."], "members": [{"member": "Ge, at neighbouring atoms of two dimers in one row (bare Ge and bare Ge)", "r²SCAN+rVV10": -0.55, "HSE06-D3(BJ)": -0.73, "rev-vdW-DF2": -0.47, "RPBE": 0.24}, {"member": "Si, at neighbouring atoms of two dimers in one row (bare Si and bare Si)", "note": "Its own record lists a doubt.", "r²SCAN+rVV10": -0.63, "HSE06-D3(BJ)": -0.83, "rev-vdW-DF2": -0.61, "RPBE": 0.13}], "agreement": {"margin": 0.03, "all methods but RPBE": {"on_each_member's_sign": {"agree": 2, "disagree": 0}, "on_each_pair's_order": {"agree": 1, "disagree": 0}}, "all methods": {"on_each_member's_sign": {"agree": 0, "disagree": 2}, "on_each_pair's_order": {"agree": 1, "disagree": 0}}, "HSE06-D3(BJ) against r²SCAN+rVV10": {"on_each_member's_sign": {"agree": 2, "disagree": 0}, "on_each_pair's_order": {"agree": 1, "disagree": 0}, "mean_difference": -0.19, "mean_absolute_difference_as_percent_of_the_mean_size": 32.2, "mean_absolute_difference_in_changes_between_members_as_percent_of_their_mean_size": 25.0}, "rev-vdW-DF2 against r²SCAN+rVV10": {"on_each_member's_sign": {"agree": 2, "disagree": 0}, "on_each_pair's_order": {"agree": 1, "disagree": 0}, "mean_difference": 0.05, "mean_absolute_difference_as_percent_of_the_mean_size": 8.5, "mean_absolute_difference_in_changes_between_members_as_percent_of_their_mean_size": 75.0}, "RPBE against r²SCAN+rVV10": {"on_each_member's_sign": {"agree": 0, "disagree": 2}, "on_each_pair's_order": {"agree": 1, "disagree": 0}, "mean_difference": 0.775, "mean_absolute_difference_as_percent_of_the_mean_size": 131.4, "mean_absolute_difference_in_changes_between_members_as_percent_of_their_mean_size": 37.5}}}, {"quantity": "the reaction energy, in eV", "methods_and_checks": ["Plane-wave PAW DFT on slabs in the DFT code, with no zero-point terms. A learned potential proposed the structures, r²SCAN+rVV10 converged them, and any other method is a single point on those. This sort of step missed our check against measurements. Against 3 measured activation energies of hydrides' and HCl's sticking on Si(001) and Ge(001), with zero-point terms added and the lowest of our mechanisms for each, r²SCAN+rVV10 was off by 0.33 eV on average (98% of their mean size), and too low in each. On the same structures the error was 0.26 eV (77%) in HSE06-D3(BJ), 0.21 eV (62%) in rev-vdW-DF2, 0.19 eV (57%) in RPBE. An apparent activation energy of sticking is only a rough measure of the saddle's energy from the gas. RPBE has no dispersion term, so can put a state that dispersion binds, as it does a large adsorbed molecule, far too high. The methods' agreement is therefore also counted without it."], "members": [{"member": "Ge, at neighbouring atoms of two dimers in one row (bare Ge and bare Ge)", "r²SCAN+rVV10": -1.59, "HSE06-D3(BJ)": -1.72, "rev-vdW-DF2": -1.24, "RPBE": -0.59}, {"member": "Si, at neighbouring atoms of two dimers in one row (bare Si and bare Si)", "note": "Its own record lists a doubt. In RPBE another of its products lies lower.", "r²SCAN+rVV10": -2.43, "HSE06-D3(BJ)": -2.53, "rev-vdW-DF2": -2.02, "RPBE": -1.33}], "agreement": {"margin": 0.03, "all methods but RPBE": {"on_each_member's_sign": {"agree": 2, "disagree": 0}, "on_each_pair's_order": {"agree": 1, "disagree": 0}}, "all methods": {"on_each_member's_sign": {"agree": 2, "disagree": 0}, "on_each_pair's_order": {"agree": 1, "disagree": 0}}, "HSE06-D3(BJ) against r²SCAN+rVV10": {"on_each_member's_sign": {"agree": 2, "disagree": 0}, "on_each_pair's_order": {"agree": 1, "disagree": 0}, "mean_difference": -0.115, "mean_absolute_difference_as_percent_of_the_mean_size": 5.7, "mean_absolute_difference_in_changes_between_members_as_percent_of_their_mean_size": 3.6}, "rev-vdW-DF2 against r²SCAN+rVV10": {"on_each_member's_sign": {"agree": 2, "disagree": 0}, "on_each_pair's_order": {"agree": 1, "disagree": 0}, "mean_difference": 0.38, "mean_absolute_difference_as_percent_of_the_mean_size": 18.9, "mean_absolute_difference_in_changes_between_members_as_percent_of_their_mean_size": 7.1}, "RPBE against r²SCAN+rVV10": {"on_each_member's_sign": {"agree": 2, "disagree": 0}, "on_each_pair's_order": {"agree": 1, "disagree": 0}, "mean_difference": 1.05, "mean_absolute_difference_as_percent_of_the_mean_size": 52.2, "mean_absolute_difference_in_changes_between_members_as_percent_of_their_mean_size": 11.9}}}]}